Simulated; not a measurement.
{"formula": "Tl2TiGe3O9", "space_group": "P6_3/m", "property": "electric field gradients and quadrupole couplings", "method": {"name": "r²SCAN", "program": "dft", "known_error": "In our tests on 74 crystals, 83 quadrupole couplings of various elements lay typically 10% from the measured ones, and within 25% four times in five, though small ones can be far off."}, "notes": ["The gradients are for atoms at rest. Vzz is the tensor's principal value of largest size. A coupling is the size of eQVzz/h, for the isotope's tabulated quadrupole moment Q (Stone, IAEA, INDC(NDS)-0833, 2021). A site's number counts its element's sites in the structure's order.", "Spin–orbit coupling is left out, which can move the gradients at and beside Tl. In our tests it moved some heavy elements' by next to nothing, and Bi's in Bi₂Se₃ by over half.", "We haven't compared a gradient at Tl with measurement, so the known error doesn't cover it.", "The remaining notes are on the crystal's structure and ground state.", "In a wide-gap oxide of Ti, V, Nb, Ta, Mo or W, the gap in r²SCAN is typically 0 to 15% below the measured edge of absorption, by our tests."], "caution": "Some of these results are doubtful; see the notes after them.", "structure": {"cell": {"a": 6.991, "c": 10.364}, "sites": [["Tl", "4f", "1/3", "2/3", 0.0553], ["Ti", "2b", 0, 0, 0], ["Ge", "6h", 0.3669, 0.1221, 0.25], ["O", "6h", 0.476, 0.4108, 0.25], ["O", "12i", 0.0027, 0.7716, 0.6078]], "relaxed_in": "r²SCAN", "starting_structure": "a measured one from the Crystallography Open Database"}, "values": {"sites": {"Tl": {"Vzz_1e21_V_per_m2": 11.4, "asymmetry": 0.0}, "Ti": {"Vzz_1e21_V_per_m2": -1.07, "asymmetry": 0.0, "Vzz_axis": "along c", "isotope": "49Ti", "quadrupole_coupling_size_MHz": 6.38, "highest_NQR_line_MHz": 1.37}, "Ge": {"Vzz_1e21_V_per_m2": 8.2, "asymmetry": 0.87, "isotope": "73Ge", "quadrupole_coupling_size_MHz": 38.9, "highest_NQR_line_MHz": 6.07}, "O1": {"Vzz_1e21_V_per_m2": 11.0, "asymmetry": 0.61, "isotope": "17O", "quadrupole_coupling_size_MHz": 6.8, "highest_NQR_line_MHz": 1.92}, "O2": {"Vzz_1e21_V_per_m2": 9.4, "asymmetry": 0.14, "isotope": "17O", "quadrupole_coupling_size_MHz": 5.82, "highest_NQR_line_MHz": 1.74}}}, "ground_state": {"method": "r²SCAN", "program": "dft", "energy_above_hull_meV_per_atom": 2, "magnetic_order": "none"}, "notes_on_the_results": {"notes": ["Where the asymmetry is near 1, Vzz's sign and axis say little."]}, "run_times": {"this_property": ["r²SCAN single point with electric field gradients (30 atoms, 108 k-points): 9 s on 16 vCPUs (AMD EPYC)."]}}